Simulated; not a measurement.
{"formula": "Ba3Ga3Si2", "space_group": "Cmcm", "property": "optical response and colour of a metal", "method": {"name": "r²SCAN", "program": "dft", "known_error": "In our tests on 21 metals, its reflectance near 633 nm missed the measured one by 4 percentage points in the median, but by 19 to 28 in copper, TiN and AuAl₂, and in an earlier test by 38 in VN."}, "notes": ["The spectrum is that of independent particles, without local fields or spin–orbit coupling. The free electrons' damping isn't calculated, but taken as 0.1 eV. The transitions between bands are smeared by 0.1 eV, and their lifetimes, which would smooth peaks and dips, are left out.", "A reflectance is a flat surface's at normal incidence, and the colour is that of its mirror reflection in daylight. They and ε are means over polarisations. The film is free-standing and has that mean ε, and the sunlight is AM1.5G. The sphere is far smaller than the wavelength, and a value for a range is a mean over photon energy.", "The lowest plasmon is taken as the first energy at which ε₁ rises through zero with an ε₂ under 2, or under 5 if that zero is sharp. The strongest peak of energy loss can lie far higher. Over 8 eV ε₁ often grazes zero, so the plasmon can be many eV wide, and another zero could have counted. Its energy hasn't been tested against measurement."], "structure": {"cell": {"a": 4.283, "b": 12.789, "c": 16.727}, "sites": [["Ba", "4c", 0, 0.0152, 0.25], ["Ba", "8f", 0, 0.332, 0.0946], ["Ga", "4c", 0, 0.7337, 0.25], ["Ga", "8f", 0, 0.0657, 0.0529], ["Si", "8f", 0, 0.377, 0.618]], "relaxed_in": "r²SCAN", "starting_structure": "a calculated one from the Alexandria database"}, "values": {"unscreened_plasma_energy_of_free_electrons_eV": 2.16, "least_unscreened_plasma_energy_over_polarisations_eV": 1.29, "polarisation_of_plasmon_and_onset": "along a", "lowest_plasmon_eV": 10.96, "interband_onset_eV": null, "reflectance_percent": {"450 nm": 44, "550 nm": 42, "633 nm": 43, "650 nm": 43}, "permittivity_at_633_nm": {"ε1": 5.6, "ε2": 14}, "interband_ε2": {"0.5 eV": 21, "0.75 eV": 22, "1 eV": 22, "1.25 eV": 16, "1.5 eV": 15, "2 eV": 14, "3 eV": 13, "5 eV": 7.1}, "colour_CIELAB": {"L*": 71, "a*": 1, "b*": -2, "C*": 2}, "sunlight_absorbed_by_an_opaque_piece_percent": 54, "daylight_through_a_10_nm_film_percent": 31, "width_of_hyperbolic_range_eV": 0.23, "absorption_of_a_small_sphere_in_water_um2_per_um3": {"400 to 700 nm": 15, "700 to 1350 nm": 6.0}, "mean_interband_ε2_from_800_to_2500_nm": 19}, "ground_state": {"method": "r²SCAN", "program": "dft", "energy_above_hull_meV_per_atom": 51, "magnetic_order": "none"}, "notes_on_the_results": {"notes": ["The free electrons' plasma energy is 2.16 eV (3.2 along a, 1.6 along b and 1.3 along c). The plasmon is given for light polarised along a, where the crystal conducts best. That polarisation's ε₁ first rises through zero at 0.73 eV, but with an ε₂ of 9.0 that is too damped to count as a plasmon. The lowest zero that is sharp, or has little loss, is the plasmon at 10.96 eV.", "Up to 8 eV, the mean ε₂ of the transitions between bands has a local peak of 23 at 0.9 eV. For light polarised along a, the ε₂ of the transitions between bands is already over 1 at 0.3 eV, the lowest energy that is looked at, so no onset is given. A clear window, in which it stays under 1 just above the plasmon, is looked for only where the plasmon lies under 5 eV.", "At 633 nm, by axis, ε is 7.0 + 19i along a, 7.4 + 10i along b and 2.2 + 13i along c. Depending on the polarisation, it reflects 48% along a, 36% along b and 44% along c, a contrast of 12 points.", "The absorption of a small sphere of it in water has no strong, clear peak between 0.5 and 5 eV, but rises to 76 μm² per μm³ by 5 eV. The sphere's plasmon needs ε₁ near −3.5 and a small ε₂.", "From 0.3 eV, the lowest energy that is looked at, to 0.53 eV the crystal is hyperbolic: ε₁ is negative for one polarisation and positive for another, and in both larger in size than ε₂. The loss matters least at 0.38 eV, where ε is −46 + 32i along a, 12 + 27i along b and 34 + 23i along c. Its upper end is set by the negative ε₁, and just beyond it ε is −16 + 17i along a."]}, "run_times": {"this_property": ["r²SCAN single point with independent-particle optics (16 atoms, 180 k-points, 233 bands, k·p interpolation between the k-points): 80 s on 16 vCPUs (AMD EPYC)."]}}